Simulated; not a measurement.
{"property": "capture of carriers at a defect's level", "host": "wurtzite AlN", "formula": "AlN", "space_group": "P6_3mc", "defect": "C on a site of N next to Hf on a site of Al", "symbol": "C_N–Hf_Al", "level": "(+3/+2)", "series": ["Capture at the levels of C_N–Hf_Al in wurtzite AlN", "Capture at the (+3/+2) level of C_N in wurtzite AlN, alone and with a neighbouring defect", "Capture at the (+3/+2) level of Hf_Al in wurtzite AlN, alone and with a neighbouring defect"], "method": "Every value is calculated by DFT, and not measured, in our plane-wave PAW DFT code. Each is under its method's name: the screened hybrid HSE06; DD-r²SCAN, which is r²SCAN with a share of 1/ε∞ = 0.236 of unscreened exact exchange; the middle-range hybrid HISS; or plain r²SCAN, whose gap is too narrow. The cell has 160 sites, on r²SCAN's lattice, with one mean-value k-point and smooth cutoffs centred on 480 eV (HSE06 and HISS) and 510 eV (DD-r²SCAN and r²SCAN). Each charge's start came from a search of many sites, shapes and spins in r²SCAN and HSE06, on an earlier build. HSE06 relaxed those starts. To find two states that a downhill path joins, one charge's structure is then given the other charge and relaxed. Each method relaxed both states at those spins, and followed each along the line through the minima, with closed shells kept unpolarised. Lower electronic states were searched for at both minima's structures, and not at the other points. The points take a looser SCF tolerance than the default, which moved a test's energy by under 0.2 meV. Where the carrier leaves its orbital on the defect, the difference of the two curves is extended as a straight line. Levels have Kumagai and Oba's correction (Phys. Rev. B 89, 195205), and count from that method's own band edges. The ions beyond the cell are added, as a second vibration that a point charge displaces, to the relaxation energies, Huang–Rhys factors, light, barriers and cross-sections. Cross-sections follow Alkauskas, Yan and Van de Walle (Phys. Rev. B 90, 075202), on each method's anharmonic curves. All take HSE06's electron–phonon coupling with the bands within 26 meV of the edge, uncorrected for the cell's charge, and a point charge's Sommerfeld factor at HSE06's harmonic mean mass. That analysis is by our own code. There is no spin–orbit coupling, dispersion term, vibrational entropy or narrowing of the gap by vibrations.", "lab_check": {"result": "This kind missed most of the marks that were set before it was compared with measurements. Only its levels passed. The figures are HSE06's, mostly for Si, Ge and GaN, and no gate oxide or silicon nitride was checked.", "levels": "Passed in HSE06 and DD-r²SCAN, and missed in the other two. 55 of 57 were found, and missed by 0.13 eV on average (10% of the gap), and by up to 0.67. DD-r²SCAN's missed by 0.13, HISS's by 0.18 and r²SCAN's by 0.28. Differences within a host missed by 0.14 eV, which is 90% of their mean size, though those over 0.2 eV had the right sign in 93% of pairs. The only three in oxides (Ga₂O₃ and ZnO) were all about 0.4 eV too shallow (34 to 71% of their depth). HSE06's gaps of GaN and AlN are 8% too narrow, and the other hybrids' 5 to 16% too wide. Oxides' gaps may be further off.", "relaxation_energies": "Missed. 20 were too large by 0.17 eV on average (53% of the measured mean), as an offset and not a factor, and the other hybrids' were larger still. In GaN about 0.07 eV of that comes from how the measured ones are defined. Changes within a host were good to 28%, and those over 0.1 eV had the right sign in 96% of pairs. Ten phonon energies were 37% too low, largely as they leave out the ions beyond the cell.", "light": "Missed. All 16 energies were too low, by 0.45 eV on average (17%; DD-r²SCAN's missed by 12% and HISS's by 11%) and by up to 1.3 in ZnO, though changes over 0.2 eV within a host all had the right sign. Ten widths in GaN were within 11% on average, but their order was unreliable.", "cross_sections": "Missed badly. 30 of 44 got a value. The 16 that release under three times their relaxation energy were off by a median factor of 10, and by up to 10⁵. The other 14 were off by a median factor of about 6,000, and by up to 10¹⁰ or more, nearly all too low, as were all 7 at attractive centres.", "barriers": "Missed. The cross-sections' own had a value for only 11, which missed by 0.02 eV on average, or as much as their size. Of the 16 classical barriers on the curves, 8 were under 0.1 eV, and the rest were 0.12 to 2.3 eV. So a high barrier or a small cross-section here doesn't show that the real capture is slow."}, "known_error": "A random sample, of 69 levels of 25 defects, was repeated in HSE06 in a cell about twice as large, at one k-point. In gaps over 2 eV the levels moved by 0.3% of the gap on average, the relaxation energies by 1.5% of their mean and the barriers by 5% of theirs. In narrower gaps those were 1.3%, 7% and 27%, the last mostly in a few cases. Cross-sections typically moved under twofold, but at worst by over 10⁵ (in Ge). By the later, fuller set of those repeats, about one in nine distances between the minima, and one in seven Huang–Rhys factors, moved by 10% or more. Searching 26 crossings in all coordinates changed their barriers by about 20% of their mean, and lowered 5 by over 0.1 eV. In a small cell, VASP's HSE06 repeated 172 sums of the two relaxation energies to 0.3% of their mean in the wider gaps, and to 0.5% in the narrower. In one more it ended in another electronic state, and was 55% higher. A barrier that rests on an extended curve is rough. Searching 61 defects again, with three times the random moves, found a lower state at 7 of their 183 stable charges (4%).", "definitions": "Q is the mass-weighted distance along the straight line from the higher charge's minimum (x = 0) to the lower's (x = 1). A charge's relaxation energy is its energy at the other's structure above its own minimum. Its phonon energy is from the cell's curvature along Q about that minimum, and its Huang–Rhys factor counts the phonons in its relaxation. A barrier on the curves is the least classical energy at which the two states meet, with the carrier at its band's edge. Tunnelling or a crossing off the line can make a real activation energy far lower, and a repulsive centre's field adds to it. Marcus's is (released − λ)²/4λ, for the mean relaxation energy λ, where the two are within twofold. A capture is inverted if it releases more than the final charge's relaxation energy. Light's energies are vertical ones, between the level and that band's edge. They're given where they lie in the gap and both charges keep the carrier on the defect, and don't show that it glows. A width is at half height, for a Gaussian. It takes one vibration along the line for all those in the cell, and so is narrower than they would give wherever soft and stiff ones both take part. A cross-section is for direct capture by many phonons alone, into one final structure, and is the coefficient over √(3kT/m), with the density-of-states mass. It leaves out capture through excited or hydrogen-like states, other vibrations, Auger capture and light, so a real one can be far larger. The carrier is taken to be in its band, though many oxides trap holes by themselves. A host's atom between the sites, with an empty site beside it, has sometimes just swung aside by about 1 Å, with its bonds whole. A small v is a vacancy.", "notes_with_values_in_HSE06_unless_they_name_another_method": ["Some of these results are doubtful; see the notes after them."], "band_gap_eV": {"HSE06": 5.59, "DD-r²SCAN": 6.65, "HISS": 6.62, "r²SCAN": 4.91}, "level_above_valence_band_eV": {"HSE06": 0.24, "DD-r²SCAN": 0.54, "HISS": 0.63, "r²SCAN": -0.68}, "distance_between_the_minima_u½Å": {"HSE06": 6.38, "DD-r²SCAN": 6.32, "HISS": 6.36, "r²SCAN": 6.3}, "longest_move_of_an_atom_Å": {"HSE06": 0.82, "DD-r²SCAN": 0.82, "HISS": 0.83, "r²SCAN": 0.8}, "part_of_each_relaxation_energy_from_ions_beyond_the_cell_eV": 0.2, "states": [{"charge": 3, "net_spin_μB": 1, "structure_in_HSE06": "One C lies 0.83 Å from a 4-fold site of N, with 1 N at 1.50 Å, 2 Al at 1.98 to 2.04 Å and 1 Hf at 2.21 Å. One Hf lies on a 4-fold site of Al, with 3 N at 2.00 to 2.07 Å and 1 C at 2.21 Å. Those two atoms are 2.21 Å apart. Of the host's other atoms, these have drawn together: Al–N from 3.08 to 2.25 Å. Of the host's other atoms, these have drawn apart: Al–N from 1.90 to 3.28 Å.", "relaxation_is_a_rough_one_from_an_extended_curve_in": "HSE06, DD-r²SCAN, HISS and r²SCAN", "relaxation_energy_eV": {"HSE06": 2.1, "DD-r²SCAN": 2.13, "HISS": 2.15, "r²SCAN": 1.89}, "phonon_energy_meV": {"HSE06": 72, "DD-r²SCAN": 71, "HISS": 75, "r²SCAN": 65}, "Huang_Rhys_factor": {"HSE06": 28.0, "DD-r²SCAN": 29.0, "HISS": 28.0, "r²SCAN": 28.0}}, {"charge": 2, "net_spin_μB": 2, "structure_in_HSE06": "One C lies 0.33 Å from a 4-fold site of N, with 3 Al at 1.99 to 2.16 Å and 1 Hf at 2.14 Å. One Hf lies on a 4-fold site of Al, with 4 N at 2.01 to 2.89 Å and 1 C at 2.14 Å. Those two atoms are 2.14 Å apart.", "relaxation_energy_eV": {"HSE06": 3.46, "DD-r²SCAN": 3.63, "HISS": 3.63, "r²SCAN": 3.68}, "phonon_energy_meV": {"HSE06": 56, "DD-r²SCAN": 58, "HISS": 59, "r²SCAN": 56}, "Huang_Rhys_factor": {"HSE06": 60.0, "DD-r²SCAN": 61.0, "HISS": 60.0, "r²SCAN": 64.0}}], "electron_capture": {"reaction": "C_N–Hf_Al(+3) + e⁻ → C_N–Hf_Al(+2)", "centre": "attractive", "energy_released_eV": {"HSE06": 5.36, "DD-r²SCAN": 6.11, "HISS": 5.99, "r²SCAN": 5.59}, "barrier_rests_on_an_extended_curve_in": "HSE06 and HISS", "barrier_on_the_curves_eV": {"HSE06": "0.5 to 1.6, by where the extension begins", "DD-r²SCAN": "not found, as the level stops moving", "HISS": "0.7 to over 2.5, by where the extension begins", "r²SCAN": "over 2.5"}, "Marcus's_barrier_eV": {"HSE06": 0.6, "DD-r²SCAN": 0.91, "HISS": 0.83, "r²SCAN": 0.7}, "emitted_light_eV": {"HSE06": 1.89, "DD-r²SCAN": 2.48, "HISS": 2.36, "r²SCAN": 1.9}, "its_width_at_0_K_eV": {"DD-r²SCAN": 0.39, "r²SCAN": 0.41}, "no_cross_section": "No usable electron–phonon coupling was obtained."}, "hole_capture": {"reaction": "C_N–Hf_Al(+2) + h⁺ → C_N–Hf_Al(+3)", "centre": "repulsive", "energy_released_eV": {"HSE06": 0.24, "DD-r²SCAN": 0.54, "HISS": 0.63, "r²SCAN": -0.68}, "Marcus's_barrier_eV": {"HSE06": 0.58, "DD-r²SCAN": 0.48, "HISS": 0.44, "r²SCAN": 1.08}, "absorbed_light_that_frees_the_carrier_eV": {"HSE06": 3.7, "DD-r²SCAN": 4.17, "HISS": 4.26, "r²SCAN": 3.0}, "no_cross_section": "No usable electron–phonon coupling was obtained."}, "agreement_between_methods": {"the_level_lies": {"in the gap's lower half": "HSE06, DD-r²SCAN and HISS", "outside the gap": "r²SCAN"}, "the_electron's_capture_is": {"inverted": "HSE06, DD-r²SCAN, HISS and r²SCAN"}, "the_hole's_capture_is": {"not inverted": "HSE06, DD-r²SCAN, HISS and r²SCAN"}, "range_of_λ_among_the_hybrids_as_percent_of_its_mean": 4}, "atoms_in_HSE06": {"orbital_that_takes_the_carrier": "By Löwdin's projections at x = 0.43 and one k-point, which can make like atoms differ, it has 34% on N1 (mostly p), 31% on C1 (mostly p) and 9% on Hf1 (mostly d), and 2% on the half of the atoms that is furthest from the defect.", "bonds_and_near_distances_that_change_most_Å_from_+3_to_+2": ["N1–C1 1.498 → 2.978", "Al4–N1 3.278 → 1.918", "Al4–N6 2.250 → 3.015", "Al3–C1 2.545 → 1.996", "Al2–N5 2.391 → 2.704", "Al5–N6 2.039 → 1.910"], "columns": "atom | place at x = 0, in Å from the defect's middle | move to x = 1, in Å | moments at x = 0 and 1, in μB | Bader charges likewise", "nearest_atoms": ["C1 | -0.95 -0.29 -0.49 | 0.23 -0.43 0.52 | 0.45 0.98 | -1.26 -1.75", "Hf1 | 0.95 0.29 0.49 | 0.12 0.03 0.08 | 0.11 0.19 | 2.34 2.34", "N1 | -1.75 0.16 -1.68 | -0.28 0.20 -0.75 | 0.12 0.06 | -1.86 -2.44", "Al1 | -2.24 0.48 0.79 | 0.07 -0.02 -0.08 | 0.03 0.06 | 2.46 2.46", "N2 | 1.10 2.22 0.04 | 0.01 0.03 0.00 | 0.01 0.01 | -2.22 -2.25", "N3 | 2.72 -0.59 0.03 | 0.05 -0.03 0.02 | 0.01 0.01 | -2.26 -2.25", "Al2 | -0.27 -0.67 -2.38 | -0.21 0.08 0.26 | 0.02 0.09 | 2.48 2.46", "N4 | 1.07 0.33 2.56 | 0.04 0.00 0.04 | 0.01 0.01 | -2.28 -2.26", "Al3 | -0.50 -2.51 0.65 | 0.07 -0.06 0.05 | 0.06 0.06 | 2.42 2.46", "N5 | -0.39 -0.58 -4.77 | -0.05 0.02 -0.06 | 0.00 0.00 | -2.50 -2.48", "Al4 | -1.98 0.34 -4.94 | -0.04 0.02 0.60 | 0.00 0.01 | 2.46 2.48", "Al5 | -1.97 0.33 -9.23 | 0.00 -0.01 -0.04 | 0.00 0.00 | 2.48 2.49", "N6 | -1.97 0.33 -7.19 | -0.02 0.00 -0.17 | 0.00 0.00 | -2.50 -2.48"]}, "curves_in_HSE06": {"columns": "x | Q in u½Å | the cell's energy in eV above its own minimum, of C_N–Hf_Al(+3) | of C_N–Hf_Al(+2). Brackets mark a point that the curve leaves out, as one charge's electrons are changing their state there or before it, and a dash one that wasn't obtained.", "points": ["-0.25 | -1.61 | 2.676 | (6.429)", "-0.20 | -1.29 | 1.453 | (5.115)", "-0.14 | -0.93 | 0.614 | (4.174)", "-0.12 | -0.76 | 0.383 | (3.898)", "0.00 | 0.00 | 0.000 | (3.265)", "0.14 | 0.91 | 0.249 | (2.954)", "0.29 | 1.82 | 0.687 | 2.407", "0.43 | 2.74 | 1.097 | 1.712", "0.57 | 3.65 | 1.390 | 1.088", "0.71 | 4.56 | 1.511 | 0.580", "0.86 | 5.47 | (1.373) | 0.189", "1.00 | 6.38 | (1.199) | 0.000", "1.13 | 7.24 | (1.519) | 0.321", "1.18 | 7.51 | (1.819) | 0.622", "1.25 | 7.97 | (2.640) | 1.447", "1.31 | 8.37 | (3.854) | 2.664"]}, "host_crystal": {"primitive_cell_Å": ["3.1071 0.0000 0.0000", "-1.5536 2.6908 0.0000", "0.0000 0.0000 4.9789"], "supercell_matrix": [[-4, 0, 0], [1, -2, 2], [2, 5, 0]], "nearest_image_Å": 12.4, "means_over_directions_in_r²SCAN": {"optical_permittivity": 4.24, "static_permittivity": 8.23, "mean_longitudinal_optical_phonon_meV": 113}, "masses_of_one_band_and_valley_in_HSE06": {"electron": {"density_of_states": 0.3, "harmonic_mean": 0.3}, "hole": {"density_of_states": 1.6, "harmonic_mean": 0.64}}}, "notes_on_the_results": {"notes_with_values_in_HSE06_unless_they_name_another_method": ["C_N–Hf_Al(+2) is never the lowest charge (a negative U), by at least 0.20 eV: +3 and +1 are equal at 0.04 eV from the valence band's edge.", "At the other charge's structure C_N–Hf_Al(+2) has a lower electronic state than the one whose values are given: by 2.01 eV in HSE06 (net spin 0 μB), 2.01 eV in HISS (net spin 0 μB) and 1.89 eV in r²SCAN (net spin 0 μB).", "In the search for starts this pair at +3 and +2 lay above its separated parts at every Fermi level, so there it isn't bound, and would last only while they can't move.", "In HSE06 and HISS the range of the electron's barrier includes an extension from a point at which two orbitals seem to mix, which tends to be too high.", "In HSE06 the curves leave out one or more points at or between the minima, from where the energy or slope breaks from their trend, so barriers beyond that are less sure.", "In HSE06, DD-r²SCAN, HISS and r²SCAN an atom moves by over 0.6 Å, so one straight vibration describes the change only roughly.", "In DD-r²SCAN the level stops moving along the line before it reaches the conduction band. An excited state, which an extended curve may follow, or other motions could still take it there, so this doesn't show that electrons are captured slowly.", "In DD-r²SCAN the carrier moves to other atoms on the way to the conduction band, and the curves follow it. Its first orbital might still reach the band.", "In HISS the carrier changes its orbital on the defect between the minima. The curves keep to one orbital, so barriers beyond that change are less sure.", "In r²SCAN the level lies outside the gap, so one of the two charges would give up its carrier to a band.", "In r²SCAN the carrier moves to other atoms on the way to the conduction band, and the curves follow it. Its first orbital might give a lower barrier.", "In r²SCAN the bound on the electron's barrier holds only on this straight line. Two parabolas with the mean relaxation energy would cross at under half that height, so a bent path may be far lower."]}, "run_times": ["HSE06 relaxation and search for lower electronic states in our DFT code, 3 runs (160 atoms): 20 to 52 s each on one H100.", "HSE06 in our DFT code: both charges' relaxations, the points of both curves, and the searches for lower electronic states (160 atoms): 228 s on one H100.", "HSE06 relaxation of the perfect supercell, and band edges in the primitive cell, in our DFT code (160 atoms): 16 s on one H200.", "HSE06 electron–phonon couplings with the band edges in our DFT code (160 atoms): 71 s on one H100.", "DD-r²SCAN in our DFT code: both charges' relaxations, the points of both curves, and the searches for lower electronic states (160 atoms): 277 s on one H100.", "DD-r²SCAN relaxation of the perfect supercell, and band edges in the primitive cell, in our DFT code (160 atoms): 17 s on one H200.", "HISS in our DFT code: both charges' relaxations, the points of both curves, and the searches for lower electronic states (160 atoms): 373 s on one H100.", "HISS relaxation of the perfect supercell, and band edges in the primitive cell, in our DFT code (160 atoms): 34 s on one H200.", "r²SCAN in our DFT code: both charges' relaxations, the points of both curves, and the searches for lower electronic states (160 atoms): 775 s on 32 vCPUs (AMD EPYC 9755).", "r²SCAN relaxation of the perfect supercell, and band edges in the primitive cell, in our DFT code (160 atoms): 12 s on one H200."]}